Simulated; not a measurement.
{"formula": "BaZn(CO3)2", "space_group": "R-3", "property": "dielectric response", "method": {"name": "r²SCAN perturbation theory, at 0 K", "program": "dft", "known_error": "In our tests against measurements, in r²SCAN, electronic permittivities of main-group and closed-shell compounds were typically 4% too high (65 crystals)."}, "notes": ["The indices and the reflectance, at normal incidence, hold well below the gap and above the vibrations, and the polarisability is by Clausius and Mossotti's relation. A single permittivity is a mean over directions, and the single index and the reflectance follow from the mean electronic permittivity. The principal indices are listed lowest first, and the birefringence is their spread.", "Tensors have x along a and y in the plane of a and b, and a Born tensor is that of the atom at its site's listed position, with a row for each direction of the field.", "The listed frequencies are harmonic, at Γ and transverse, with each degenerate set given once, and a negative one is imaginary. Stability away from Γ wasn't calculated.", "The remaining notes are on the crystal's structure and ground state.", "The gap in r²SCAN is typically 20 to 30% too narrow, by our tests."], "caution": "Some of these results are doubtful; see the notes after them.", "structure": {"cell": {"a": 5.015, "c": 17.078}, "sites": [["Ba", "3a", 0, 0, 0], ["Zn", "3b", 0, 0, 0.5], ["C", "6c", 0, 0, 0.2378], ["O", "18f", 0.0442, 0.4673, 0.9069]], "relaxed_in": "r²SCAN", "starting_structure": "a calculated one, made by putting other elements into a structure from the Materials Project or the Crystallography Open Database and relaxing it with the learned potential PET-OMat"}, "values": {"static_permittivity": null, "electronic_permittivity": 2.9, "ionic_permittivity": null, "refractive_index": 1.7, "principal_refractive_indices": [1.574, 1.764, 1.764], "birefringence": 0.19, "reflectance_below_the_gap": 0.068, "electronic_polarisability_Å3_per_formula_unit": 11.5, "static_permittivity_tensor": null, "electronic_permittivity_tensor": [[3.11, 0, 0], [0, 3.11, 0], [0, 0, 2.48]], "born_charges_e": [{"site": "Ba", "mean": 2.69, "tensor": [[2.68, 0.1, 0], [-0.1, 2.68, 0], [0, 0, 2.7]]}, {"site": "Zn", "mean": 2.58, "tensor": [[2.72, -0.13, 0], [0.13, 2.72, 0], [0, 0, 2.31]]}, {"site": "C", "mean": 2.25, "tensor": [[3.29, 0.06, 0], [-0.06, 3.29, 0], [0, 0, 0.18]]}, {"site": "O", "mean": -1.63, "tensor": [[-2.02, -0.73, -0.13], [-0.7, -1.97, 0.11], [-0.16, 0.06, -0.9]]}], "infrared_active_frequencies_cm-1": [-46, 95, 154, 190, 249, 260, 692, 859, 1105, 1413], "permittivity_that_each_adds": null, "other_optical_frequencies_cm-1": [107, 107, 256, 318, 692, 866, 1109, 1413], "highest_polar_longitudinal_frequency_cm-1": 1552}, "ground_state": {"method": "r²SCAN", "program": "dft", "energy_above_hull_meV_per_atom": 25, "magnetic_order": "none"}, "notes_on_the_results": {"notes": ["The static permittivity is too unsure to count as a result. A vibration at Γ is imaginary, at 46i cm⁻¹, so in r²SCAN the crystal would distort, unless zero-point motion or heat holds it. The ions' response holds only at a minimum. Moving the atoms along the vibration at 46i cm⁻¹ would lower the space group to R3. From the electrons and the real vibrations alone, the static permittivity would be 11.9 in the plane of a and b and 4.17 along c, with a mean of 9.33. That leaves out a polar vibration that came out imaginary or at zero, so a real crystal's value may be far higher for a field along that vibration's dipole.", "The lowest optical vibration's kinetic energy is 70% O and 26% Ba, and the highest one's 73% C and 27% O.", "The structure's symmetry forbids piezoelectricity."]}, "run_times": {"this_property": ["r²SCAN DFPT Γ-point phonons, permittivity and Born charges with their ground state (10 atoms, 81 k-points, further k-points of its own for the field's response): 21 s on 16 vCPUs (Intel Xeon)."]}}